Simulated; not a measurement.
{"formula": "LaPd2Si2", "space_group": "I4/mmm", "property": "vacancy", "of": {"defect": "La vacancy", "charge": 0}, "method": {"name": "r²SCAN supercell, relaxed in a fixed cell", "program": "dft", "known_error": "In 25 pure metals the vacancy's energy was 0.3 eV from the measured one on average and up to 1.1 eV off; no alloy or metallic compound was checked, and of magnetic compounds only two oxides, whose O vacancies were 0.3 and 0.9 eV too high."}, "notes": ["It is in a supercell of 50 atoms that repeats every 9.6 Å.", "In the compound the chemical potential of La is at most its element's, and wherever it is lower, the vacancy costs less by as much."], "structure": {"cell": {"a": 4.293, "c": 9.927}, "sites": [["La", "2a", 0, 0, 0], ["Pd", "4d", 0, 0.5, 0.25], ["Si", "4e", 0, 0, 0.3786]], "relaxed_in": "r²SCAN", "starting_structure": "a calculated one from the Materials Project"}, "values": {"formation_energy_with_its_atom_put_in_its_element_eV": 4.89, "the_same_with_no_atom_moved_eV": 4.94, "element_as": "double hcp La (space group P6_3/mmc)", "change_of_net_moment_muB": 0.0}, "ground_state": {"method": "r²SCAN", "program": "dft", "energy_above_hull_meV_per_atom": 0, "magnetic_order": "none"}, "notes_on_the_results": {"notes": ["Relaxing moves the nearest atoms: 10 Si by 0.01 Å inwards on average; 8 Pd by 0.03 Å inwards.", "A learned potential (PET-OMat) gave DFT its first guess, and found no other low minimum by pushing the atoms around this vacancy."]}, "run_times": {"this_property": ["The learned potential PET-OMat, relaxations of a supercell with a vacancy (49 atoms, 1 defect position): 24 s on 16 vCPUs (AMD EPYC).", "r²SCAN relaxation in a fixed cell, 2 runs (18 k-points, 4 steps): 23 s (50 atoms) and 29 s (49 atoms) on 16 vCPUs (AMD EPYC).", "r²SCAN single point, 4 runs (49 atoms): from 18 s (18 k-points) to 2.1 min (180 k-points) on 16 vCPUs (AMD EPYC), summing to 3.7 min.", "r²SCAN single point, 2 runs (5 atoms): 12 s (180 k-points) and 50 s (1,800 k-points) on 4 vCPUs (AMD EPYC).", "Together these used 83 vCPU-minutes.", "Its runs, timed or not, include those on the perfect crystal, but not any shared ones behind its element's energy."]}}